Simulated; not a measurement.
{"formula": "Tl2NpI2Cl4", "space_group": "C2/m", "property": "effective masses", "method": {"name": "r²SCAN+rVV10 without spin–orbit coupling or phonons, as the bare bands' conductivity masses, averaged over each edge's carriers at 300 K", "program": "The DFT code and BoltzTraP2 26.3.1"}, "notes": ["A carrier's mass is the harmonic mean over directions.", "The distance to the next band is the least at one k-point, among the states within 0.1 eV of the edge.", "A density-of-states mass is that of one band with both spins which would hold as many carriers.", "The moments are held in their order, which a real crystal may have lost at 300 K. Another order, even of nearly the same energy, can halve or double a heavy mass.", "In reality an actinide's 5f bands are much changed by spin–orbit coupling and by correlation, which are left out, so the figures for any edge that is made of them are only a rough guide.", "Coordinates of k are in the reciprocal axes of the conventional cell.", "The remaining notes are on the crystal's structure and ground state.", "A partly filled 5f shell has several states in r²SCAN, and a calculation can end in one that is up to 0.1 eV per atom above the lowest, with another gap and another ranking of the magnetic orders. An order of the 5f electrons can distort a crystal far more here than it really does: in our tests it strained a cubic one by 3.5%.", "The ground state's moments on neptunium are the spins alone, without the orbital moments that spin–orbit coupling brings. The real moments on neptunium, and their order, may be quite different, or they may vanish.", "r²SCAN puts the filled 5f levels of neptunium too high and the empty ones too low, so the real gap may be much wider than r²SCAN's, as it was by 1.5 to 2 eV in our tests of three dioxides.", "r²SCAN+rVV10 can choose the wrong magnetic order, or give one to a crystal that really has none."], "caution": "Some of these results are doubtful; see the notes after them.", "values": {"electron_mass_mₑ": 9.6, "electron_masses_by_direction_mₑ": {"at 4° from a": 6.5, "along b": 11, "at 4° from the normal to the ab plane": 16}, "electron_density_of_states_mass_mₑ": 4.3, "effective_density_of_conduction_states_at_300_K_per_cm3": 2.3e+20, "conduction_bottom_at": "zone-boundary point k = (1, 0, −0.5)", "distance_to_the_next_conduction_band_of_its_spin_eV": 0.0, "distance_to_the_conduction_bottom_of_the_other_spin_eV": 0.79, "hole_mass_mₑ": 4.0, "hole_masses_by_direction_mₑ": {"at 10° from the normal to the ab plane": 2.0, "at 10° from a": 7.3, "along b": 9.2}, "hole_density_of_states_mass_mₑ": 4.5, "effective_density_of_valence_states_at_300_K_per_cm3": 2.4e+20, "valence_top_at": "zone-boundary point k = (1, 0, −0.5)", "distance_to_the_next_valence_band_of_its_spin_eV": 0.02, "distance_to_the_valence_top_of_the_other_spin_eV": 0.29}, "structure": {"cell": {"a": 13.345, "b": 7.186, "c": 7.317, "beta": 120.74}, "sites": [["Tl", "4i", 0.2433, 0, 0.6789], ["Np", "2a", 0, 0, 0], ["I", "4i", 0.2599, 0, 0.1786], ["Cl", "8j", 0.0374, 0.2492, 0.284]], "relaxed_in": "r²SCAN+rVV10", "starting_structure": "a calculated one from the Alexandria database"}, "ground_state": {"method": "r²SCAN+rVV10", "program": "dft", "energy_above_hull_meV_per_atom": 63, "magnetic_order": "ferromagnetic", "kind_of_order_is_decided_in_this_method": false}, "notes_on_the_results": {"notes": ["HSE06 puts the conduction bottom at zone-boundary point k = (1, 0, 0), so the electrons' masses may differ from these.", "HSE06 puts the valence top at zone-boundary point k = (0, 0, 0.5), so the holes' masses may differ from these.", "The gap of these bands, 1.35 eV, is well under HSE06's, 2.43, so their edges may be other states than the real ones, or have other shapes.", "The remaining notes are on the crystal's structure and ground state.", "The crystal's relaxation began in space group I4/mmm with 9 atoms in the primitive cell, and didn't keep that symmetry.", "The magnetic order is undecided, since the lowest states are too close to rank with confidence.", "The gap depends on the order: in r²SCAN+rVV10 and on the same k-points, another state, with opposed spins and no net moment, has a gap that is 0.08 eV wider."], "on_the_method": {"known_error": "We have no test on magnets or on bands as narrow as its electrons' and holes', whose masses depend strongly on the functional, and whose real carriers often hop as small polarons."}}, "run_times": {"this_property": ["r²SCAN+rVV10 single point with band energies, 5 runs (9 atoms, 135 k-points, spin-polarised): from 69 s (bands at 56 k-points) to 2.2 min (bands at 320 k-points) on 16 vCPUs (Intel Xeon), summing to 9.2 min.", "BoltzTraP2, band interpolation and Boltzmann transport (9 atoms, 9 bands, 569 irreducible k-points): 6 s on 4 vCPUs (AMD EPYC).", "Together these used 2.5 vCPU-hours."]}}